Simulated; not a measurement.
{"formula": "Sn2VF6", "space_group": "P-3m1", "property": "band gap", "method": {"name": "HSE06, without phonons or spin–orbit coupling, but for the values that name the coupling", "program": "dft", "known_error": "In our tests on 44 magnetic insulators of 3d metals, HSE06 missed the measured gap, mostly an edge of absorption, by 0.7 eV on average, and was usually too wide."}, "notes": ["Whether the gap is direct is judged in the zone of the magnetic cell, which is twice as large as the crystal's primitive cell and folds its bands.", "HSE06 can hold up moments and open a false gap in a compound that is really a metal, as many with one d electron or a mixed valence are.", "That is with the moments along c, and is only an estimate, since a magnet's band edges may be other states in the two methods.", "The remaining notes are on the crystal's structure and ground state.", "r²SCAN+U can choose the wrong magnetic order, or give one to a crystal that really has none."], "caution": "The crystal's structure or ground state is in some doubt; see the notes after the results.", "structure": {"cell": {"a": 5.994, "c": 4.508}, "sites": [["Sn", "2d", "1/3", "2/3", 0.473], ["V", "1a", 0, 0, 0], ["F", "6i", 0.1735, 0.8265, 0.7575]], "relaxed_in": "r²SCAN+U (U = 1 eV on V)", "starting_structure": "a calculated one from the Alexandria database"}, "values": {"band_gap_eV": 2.2, "gap_type": "direct", "least_direct_gap_eV": 2.2, "band_gap_with_spin_orbit_eV": 2.18, "sizes_of_the_largest_moments_within_atomic_spheres_μB": {"V": 2.31}}, "ground_state": {"method": "r²SCAN+U", "program": "dft", "energy_above_hull_meV_per_atom": 103, "band_gap_eV": 1.42, "band_gap_with_spin_orbit_eV": 1.41, "magnetic_order": "antiferromagnetic"}, "notes_on_the_results": {"notes": ["The gap with spin–orbit coupling is HSE06's, less the 0.02 eV that the coupling takes from the gap in r²SCAN+U on this structure.", "The remaining notes are on the crystal's structure and ground state.", "The crystal's relaxation moved far from the starting structure.", "The crystal's relaxation began in space group P-3 with 9 atoms in the primitive cell, and ended within 0.03 Å of the higher symmetry of space group P-3m1."]}, "run_times": {"this_property": ["HSE06 single point with band energies (18 atoms, 24 k-points, bands at 1 k-point, spin-polarised): 16 s on 16 vCPUs (AMD EPYC)."]}}